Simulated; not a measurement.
{"formula": "SrCuSeF", "space_group": "P4/nmm", "property": "point defect", "of": {"defect": "Se on F's site"}, "method": {"name": "r²SCAN supercell at one k-point, searched from several starting structures in PBEsol, corrected for its size, and set against HSE06's band edges", "program": "VASP 6.6.1, with our DFT code for the band edges and the permittivity, and pydefect 0.10.1 for the correction", "known_error": "This sort of defect wasn't checked systematically, but donors' levels deeper than 0.1 eV were 0.4 eV from measured ones on average, and anion vacancies' 0.6 eV; formation energies were 0.5 eV off for Schottky and Frenkel pairs, nearly all in halides, and a like calculation of neutral oxygen vacancies was 0.8 eV off."}, "notes": ["Charges from +1 to −1 were calculated, in a supercell of 64 atoms whose images lie 11.5 Å apart. There, at one mean-value k-point, away from Γ, VASP relaxed eight defect structures with PBEsol, and then, with r²SCAN, the best at each charge that the defect held. A relaxation stops, often at its first step in the second functional, once it is predicted to gain under 4 meV more in the first or 8 meV in the second, and that gain is counted. One that runs out of steps may have up to 50 meV left. The size correction (after Kumagai and Oba) uses a static permittivity of 11.5 to 12.7 by axis.", "F₂ is taken as no richer than at 1000 K and 1 bar, and all else is at 0 K.", "The remaining notes are on the crystal's structure and ground state.", "r²SCAN puts Cu's and Ag's filled d levels too high, so such a compound's gap is typically 0.6 to 1.1 eV too narrow, and can close."], "caution": "Some of these results are doubtful; see the notes after them.", "values": {"host_band_gap_eV": 2.49, "stable_charges": [0, -1], "transition_levels": [{"charges": "0/-1", "above_valence_band_eV": 0.11, "below_conduction_band_eV": 2.38, "kind": "shallow acceptor"}], "formation_energy_with_fermi_level_at_valence_band_top_eV": {"0": 3.74, "-1": 3.85}, "formation_energy_with_fermi_level_in_mid_gap_eV": 2.61, "growth_for_these_energies": {"favours_the_defect": "most", "chemical_potentials_from_elements_at_0_K_eV": {"Se": -0.22, "F": -4.1}, "in_equilibrium_with": ["solid SrSe from the Materials Project", "solid CuSe from our own calculations"]}, "opposite_growth": {"chemical_potentials_from_elements_at_0_K_eV": {"Se": -0.48, "F": -4.17}, "in_equilibrium_with": ["elemental Cu", "solid SrF₂ from the Materials Project"], "adds_to_formation_energy_eV": 0.18}}, "structure": {"origin_choice": 2, "cell": {"a": 4.05, "c": 8.846}, "sites": [["Sr", "2c", 0.25, 0.25, 0.3392], ["Cu", "2a", 0.75, 0.25, 0], ["Se", "2c", 0.25, 0.25, 0.8318], ["F", "2b", 0.75, 0.25, 0.5]], "relaxed_in": "r²SCAN", "starting_structure": "a calculated one from the Materials Project"}, "ground_state": {"method": "r²SCAN", "program": "our DFT code", "energy_above_hull_meV_per_atom": 0, "magnetic_order": "none"}, "notes_on_the_results": {"notes": ["Aligned by the mean electrostatic potential, HSE06's valence-band top lies 0.64 eV below r²SCAN's, and its conduction-band bottom 0.09 eV above r²SCAN's, whose gap is 1.76 eV with the supercell's settings. Unless it is said below, a deep level stays put while those edges move, so its depth changes by that edge's shift.", "The level (0/−1) is shallow: no deeper state of its hole was found by a search that began in PBEsol, and a hydrogen-like model with a calculated band mass of 1.2 free-electron masses binds it by roughly 0.11 eV.", "At a charge of −1, it has 4 Sr at 2.72 Å and 4 F at 3.02 to 3.05 Å, where F had 4 Sr at 2.47 Å and 4 F at 2.86 Å.", "Only the nearest neighbours are listed, so longer bonds may be left out. HSE06 often makes so wide a gap too narrow, by a few tenths of an eV or, in the widest, by over 2 eV, so levels may lie further from one edge or both than is given, and one just inside the true gap may be missed. The edges' error also passes into the formation energies of charged states, and of those with a shallow or localised carrier."]}, "run_times": {"this_property": ["Our DFT code, r²SCAN single point (8 atoms, 64 k-points): 6 s on 4 vCPUs (AMD EPYC).", "Our DFT code, HSE06 single point (8 atoms, 64 k-points): 15 s on 16 vCPUs (AMD EPYC).", "Our DFT code, r²SCAN single point with band energies (8 atoms, 128 k-points, bands at 4 k-points): 8 s on 4 vCPUs (AMD EPYC).", "Our DFT code, r²SCAN DFPT Γ-point phonons, permittivity and Born charges with their ground state (8 atoms, 100 k-points, further k-points of its own for the field's response): 36 s on 16 vCPUs (AMD EPYC).", "pydefect, finite-size charge corrections, 8 runs: 2 to 4 s each on 4 vCPUs (Intel Xeon), summing to 21 s.", "Its runs, timed or not, include those on the perfect crystal, and any on an element, but not those behind its hull of competing phases."]}}